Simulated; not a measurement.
{"formula": "WMoS4", "space_group": "Cmm2", "property": "self-trapping of a carrier as a small polaron", "of": {"carrier": "electron"}, "method": {"name": "r²SCAN+rVV10 supercell at one k-point, searched from several distortions in PBEsol, with the carrier's self-interaction avoided by taking its energy from an orbital of the distorted, neutral cell and its forces from a run with a twentieth of it", "program": "VASP 6.6.1, with our DFT code for the permittivities", "known_error": "In 34 cases in oxides and halides, of which only three were free holes, it agreed with measurement on whether a carrier traps itself."}, "notes": ["A starting distortion around a single atom was calculated for Mo and W, and for no other element.", "The values leave out spin–orbit coupling."], "caution": "The crystal's structure or ground state is in some doubt; see the notes after the results.", "structure": {"cell": {"a": 3.179, "b": 12.644, "c": 5.488}, "sites": [["W", "2a", 0, 0, 0], ["Mo", "2b", 0, 0.5, 0.4978], ["S", "4e", 0, 0.1233, 0.3318], ["S", "4e", 0, 0.3769, 0.833]], "relaxed_in": "r²SCAN+rVV10", "starting_structure": "a calculated one from the Open Quantum Materials Database"}, "values": {"trapping_energy_eV": 0.0}, "ground_state": {"method": "r²SCAN+rVV10", "program": "our DFT code", "energy_above_hull_meV_per_atom": 3, "magnetic_order": "none"}, "notes_on_the_results": {"notes": ["The supercell has 48 atoms, and its images lie 9.6 Å apart. In that cell, at one mean-value k-point, away from Γ, VASP relaxed three starting distortions with PBEsol, in which none bound the electron, and then the likeliest of them with r²SCAN+rVV10. In r²SCAN+rVV10, at that k-point, the undistorted cell's lowest empty orbital is 57% on Mo, 35% on W and 8% on S, counting only what lies within spheres about the atoms, which would miss much of it if it is s-like.", "No self-trapped electron was found. From the likeliest starting structure it spread too far to count as localised in both functionals, even when the forces that it exerts on the atoms were artificially increased. So the trapping energy is given as 0. A large polaron, wider than the cell, isn't ruled out.", "The remaining notes are on the crystal's structure and ground state.", "At its size, the gap in r²SCAN+rVV10 is typically 20 to 40% too narrow, by our tests, and can be under half the real one."]}, "run_times": {"this_property": ["Our DFT code, r²SCAN single point, 2 runs (6 atoms): 5 s (120 k-points) and 9 s (360 k-points) on 4 vCPUs (AMD EPYC).", "Our DFT code, r²SCAN single point with band energies, 3 runs (6 atoms, 120 k-points): from 6 s (bands at 35 k-points) to 8 s (bands at 29 k-points) on 4 vCPUs (AMD EPYC), summing to 22 s.", "Our DFT code, r²SCAN DFPT Γ-point phonons, permittivity and Born charges with their ground state (6 atoms, 160 k-points, further k-points of its own for the field's response): 25 s on 16 vCPUs (AMD EPYC)."]}}